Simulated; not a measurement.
{"formula": "ZrGeSb", "space_group": "P4/nmm", "property": "surface energy and work function", "of": {"face": "(1 0 0)", "termination": "half a plane of ZrGeSb, with ZrGeSb at 1.91 Å beneath it as cut"}, "method": {"name": "r²SCAN on a slab", "program": "dft", "known_error": "In our r²SCAN tests, work functions were 0.2 eV too low on average and up to 0.7 (37 faces of 16 crystals), and five elements' mean surface energies within 21% of measurement; compounds' are untested."}, "notes": ["The surface stress is rough: in our test on one face of a metal, it went from 0.8 to 1.9 N/m with the mesh and the thickness.", "The cut leaves half of one plane on each side, and a face that ends in a whole plane can have very different values.", "The cut breaks 12.0 Zr–Sb (2.96 Å), 6.0 Ge–Ge (2.70 Å) and 6.0 Zr–Ge (2.89 Å) bonds per nm², for the two new faces together.", "The slab is bare and stoichiometric. A learned potential (PET-OMat) chose its cut and starting positions, from which r²SCAN relaxed it. A reconstruction may have been missed, and no other thickness was tried.", "The values leave out spin–orbit coupling."], "structure": {"origin_choice": 2, "cell": {"a": 3.822, "c": 8.7}, "sites": [["Zr", "2c", 0.25, 0.25, 0.2494], ["Ge", "2a", 0.75, 0.25, 0], ["Sb", "2c", 0.25, 0.25, 0.6107]], "relaxed_in": "r²SCAN", "starting_structure": "a calculated one from the Materials Project", "slab": {"atoms": 48, "thickness_A": 15.3, "surface_cell": {"a": 3.82, "b": 17.4, "gamma": 90.0}}}, "values": {"surface_energy_J_per_m2": 1.32, "work_function_eV": 4.31, "tensile_surface_stress_averaged_over_directions_N_per_m": 1.2, "outer_atoms_move_out_from_slab_middle_A": {"Ge": -0.05, "Zr": -0.11, "Sb": 0.06}}, "ground_state": {"method": "r²SCAN", "program": "dft", "energy_above_hull_meV_per_atom": 2, "magnetic_order": "none"}, "notes_on_the_results": {"notes": ["Another cut of this face gives 1.35 J/m²."]}, "run_times": {"this_property": ["The learned potential PET-OMat, first guess at the structure, which DFT may not use (6 atoms): 11 s on 4 vCPUs (AMD EPYC).", "The learned potential PET-OMat, screening and relaxations of candidate slabs, 3 runs (at most 112 atoms): from 27 s (1 face) to 2.3 min (12 faces) on 16 vCPUs, summing to 3.4 min.", "r²SCAN relaxation in a fixed cell, 4 runs (cell with vacuum): from 10 s (12 atoms, 100 k-points, 5 steps) to 2.7 min (48 atoms, 30 k-points, 6 steps) on 16 vCPUs (AMD EPYC), summing to 4.2 min.", "r²SCAN single point, 4 runs: from 18 s (6 atoms, 1,800 k-points) to 53 s (6 atoms, 1,710 k-points) on 4 vCPUs (AMD EPYC), summing to 2.2 min.", "r²SCAN single point, 4 runs: from 21 s (12 atoms, 1,020 k-points) to 2.0 min (48 atoms, 60 k-points, cell with vacuum) on 16 vCPUs (AMD EPYC), summing to 3.6 min.", "Together these used 3.1 vCPU-hours.", "These runs were for 4 cuts of its faces together."]}}